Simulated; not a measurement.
{"formula": "Cu2Al2Se3S", "space_group": "C2", "property": "relaxed structure and formation energy", "method": {"name": "r²SCAN", "program": "dft", "known_error": "On compounds other than oxides and halides in our tests, it missed measured formation enthalpies by 0.06 eV per atom and volumes by 1.6% on average. Its competing phases and elements may have used one too. Put on one zero, their energies agreed within 0.13 meV per atom in nine of ten, but about one magnetic run in fifty ended in another state."}, "notes": ["A learned potential took the relaxation's first steps, and DFT finished it. No distortion of lower symmetry was looked for, except any that an order of spins or orbitals brings, so the crystal may be unstable against one.", "The hull is built from a list of measured and predicted phases of these elements, in the same method. Most of those were relaxed by a learned potential and then loosely by DFT, which in a few left the potential's cell as it was.", "In our tests the cohesive energies of 22 transition metals missed by 0.4 eV per atom on average, and a compound carries its elements' errors in proportion.", "A label such as Se1 counts that element's sites, in the structure's order.", "The formation energy is relative to fcc Cu, fcc Al, trigonal Se and orthorhombic S₈.", "Our list of phases has no other structure of this formula, so none was compared.", "r²SCAN puts Cu's and Ag's filled d levels too high, so such a compound's gap is typically 0.6 to 1.1 eV too narrow, and can close."], "structure": {"cell": {"a": 12.183, "b": 5.52, "c": 5.516, "beta": 116.53}, "sites": [["Cu", "4c", 0.1179, 0, 0.8519], ["Al", "4c", 0.1227, 0.4793, 0.3787], ["Se", "2a", 0, 0.7332, 0], ["Se", "4c", 0.2502, 0.7341, 0.7502], ["S", "2b", 0, 0.2471, 0.5]], "relaxed_in": "r²SCAN", "before_relaxation": {"source": "a calculated one from the Open Quantum Materials Database", "space_group": "C2", "cell": {"a": 12.273, "b": 5.558, "c": 5.559, "beta": 116.54}, "sites": [["Cu", "4c", 0.1184, 0, 0.8549], ["Al", "4c", 0.1225, 0.4777, 0.3794], ["Se", "2a", 0, 0.7327, 0], ["Se", "4c", 0.2498, 0.7341, 0.751], ["S", "2b", 0, 0.2443, 0.5]]}}, "values": {"formation_energy_eV_per_atom": -0.803, "energy_above_hull_meV_per_atom": 4, "cohesive_energy_eV_per_atom": 3.99, "band_gap_eV": 1.67, "gap_is_direct": true, "least_direct_gap_eV": 1.67, "density_g_per_cm3": 4.5, "volume_Å3_per_atom": 20.74, "magnetic_order": "none", "dimensions_of_bonding": 3, "is_polar": true, "nearest_neighbours_Å": {"Al–S": 2.28, "Cu–S": 2.28, "Al–Se": 2.39}, "neighbours": {"Cu": "1 S at 2.28 Å and 3 Se (1 at 2.42, 1 at 2.43 and 1 at 2.44 Å) [CuSSe₃ tetrahedron, angles 105 to 114°]", "Al": "1 S at 2.28 Å and 3 Se (1 at 2.39 and 2 at 2.40 Å) [AlSSe₃ tetrahedron]", "Se1": "2 Al at 2.40 Å and 2 Cu at 2.44 Å", "Se2": "2 Al at 2.39 and 2.40 Å and 2 Cu at 2.42 and 2.43 Å", "S": "2 Cu at 2.28 Å and 2 Al at 2.28 Å"}, "shortest_distances_of_other_pairs_Å": {"Cu–Cu": 3.66, "Cu–Al": 3.73, "Al–Al": 3.78}, "lowest_mixture_of_other_formulas": [{"formula": "CuAlSe2", "space_group": "I-42d", "share_of_atoms": 0.75, "formation_energy_eV_per_atom": -0.753, "structure_is_from": "the Materials Project"}, {"formula": "CuAlS2", "space_group": "I-42d", "share_of_atoms": 0.25, "formation_energy_eV_per_atom": -0.971, "structure_is_from": "the Materials Project"}], "energy_above_that_mixture_meV_per_atom": 4}, "notes_on_the_results": {"notes": ["Through its 3 Se and 1 S, Cu shares corners with 4 Cu (Cu–S/Se–Cu 106 to 111°) and 8 Al. Through its 3 Se and 1 S, Al shares corners with 8 Cu and 4 Al (Al–S/Se–Al 109 to 112°).", "No moments survive from a start with parallel spins.", "The band gap is direct, at Γ."]}, "run_times": {"relaxation_and_ground_state": ["r²SCAN single point, 2 runs (8 atoms): 13 s (60 k-points, spin-polarised) and 30 s (245 k-points) on 4 vCPUs (Intel Xeon).", "r²SCAN relaxation (8 atoms, 60 k-points, 5 steps): 17 s on 4 vCPUs (Intel Xeon Platinum 8375C).", "r²SCAN single point with band energies, 2 runs (8 atoms, 60 k-points): 6 s (bands at 5 k-points) and 30 s (bands at 115 k-points) on 4 vCPUs.", "Together these used 6.4 vCPU-minutes."]}}